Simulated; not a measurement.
{"formula": "FrPaS3", "space_group": "Pm-3m", "property": "band gap", "method": {"name": "HSE06, without phonons or spin–orbit coupling, but for the values that name the coupling", "program": "dft", "known_error": "In our three tests on gaps that end in an empty f level, HSE06 without spin–orbit coupling lay 0 to 1.1 eV above the measured optical gap."}, "notes": ["The change that spin–orbit coupling makes to the gap is from HSE06 made self-consistent with it.", "The remaining notes are on the crystal's structure and ground state.", "Nearly all the compounds of Fr from which the hull is built are copies of like elements' compounds, so a missing competing phase is likelier than usual.", "Few compounds of Pa have been made, so a missing competing phase is likelier than usual."], "structure": {"cell": {"a": 5.285}, "sites": [["Fr", "1a", 0, 0, 0], ["Pa", "1b", 0.5, 0.5, 0.5], ["S", "3c", 0, 0.5, 0.5]], "relaxed_in": "r²SCAN+rVV10", "starting_structure": "a guess, made by putting other elements into another crystal's structure, with its cell estimated from like compounds, by learned potentials and a fit to DFT's volumes"}, "values": {"band_gap_eV": 2.08, "gap_type": "direct", "valence_top_at": "R", "conduction_bottom_at": "R", "least_direct_gap_eV": 2.08, "band_gap_with_spin_orbit_eV": 1.83, "least_direct_gap_with_spin_orbit_eV": 1.83}, "ground_state": {"method": "r²SCAN+rVV10", "program": "dft", "energy_above_hull_meV_per_atom": 0, "band_gap_eV": 1.45, "band_gap_with_spin_orbit_eV": 1.17, "magnetic_order": "none"}, "run_times": {"this_property": ["HSE06 single point with band energies (5 atoms, 5×5×5 k-mesh, bands at 3 k-points): 2.1 min on 16 vCPUs (Intel Xeon).", "HSE06 single point (5 atoms, 32 k-points): 23 s on 16 vCPUs (Intel Xeon).", "HSE06+SOC single point (5 atoms, 32 k-points): 2.2 min on 16 vCPUs (Intel Xeon).", "Together these used 76 vCPU-minutes."]}}